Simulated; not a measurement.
{"formula": "Pd", "space_group": "Fm-3m", "property": "the elastic constants, and the bulk, shear and Young's moduli", "method": {"name": "small strains, starting from the crystal as relaxed in r²SCAN+D3", "program": "our DFT code", "run_in": "r²SCAN+D3", "as_run": ["Our DFT code strained the relaxed crystal, in r²SCAN+D3."], "in_general": "The cell is strained slightly along each independent direction, its atoms are relaxed, and the elastic constants are read from the stresses, in the ground state's own method and magnetic order. The moduli are Hill's means for a dense polycrystal at 0 K. They say how a perfect crystal gives at first, and nothing of when it yields or breaks. Our DFT code, VASP or ABINIT gives the forces and stresses, and our own scripts fit the constants to them. Outside our DFT code they also relax the atoms, and they correct VASP's stress for its cutoff."}, "notes": ["Our DFT code strained the relaxed crystal, in r²SCAN+D3."], "structure": {"cell": {"a": 3.889}, "sites": [["Pd", "4a", 0, 0, 0]], "relaxed_in": "r²SCAN+D3", "starting_structure": "a measured one from the Crystallography Open Database"}, "values": {"bulk_modulus_in_GPa": 197, "shear_modulus_in_GPa": 63, "Young's_modulus_in_GPa": 170}, "notes_on_the_results": {"notes": ["Elastic constants in GPa (atoms relaxed under strains of about 2%): C₁₁ = 251, C₁₂ = 170, C₄₄ = 84.2.", "A polycrystal, by Hill's mean: bulk modulus 197 GPa, shear modulus 62.9 GPa, Young's modulus 170 GPa, Poisson's ratio 0.36."]}, "run_times": {"this_calculation": ["Our DFT code, r²SCAN+D3 relaxation in a fixed cell for the elastic constants, 2 runs (1 atom, 30×30×30 k-mesh, spin-polarised, 1 step): 17 to 29 s each on 16 vCPUs (AMD EPYC).", "Our DFT code, r²SCAN+D3 relaxation in a fixed cell for the elastic constants (1 atom, 30×30×30 k-mesh, spin-polarised, 1 step): 13 s on 4 vCPUs (AMD EPYC).", "Together these used 13 vCPU-minutes."]}}